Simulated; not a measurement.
{"formula": "Cu2NiTeO6", "space_group": "I2_12_12_1", "property": "band gap", "method": {"name": "HSE06, without phonons or spin–orbit coupling, but for the values that name the coupling", "program": "dft", "known_error": "In our tests on 44 magnetic insulators of 3d metals, HSE06 missed the measured gap, mostly an edge of absorption, by 0.7 eV on average, and was usually too wide."}, "notes": ["The least direct gap is taken within one spin.", "HSE06's band edges were sought on its k-mesh, at points where the ground state's bands lie at or near their edges, and where its own levels pointed to a narrower gap. So a place that symmetry doesn't fix is usually taken from those bands, and is only rough.", "Excitations within a partly filled d shell can absorb light far below this gap.", "That is with the moments along c, and is only an estimate, since a magnet's band edges may be other states in the two methods.", "Coordinates of k are in the reciprocal axes of the conventional cell.", "The remaining notes are on the crystal's structure and ground state.", "r²SCAN binds monovalent Cu in oxides too weakly against divalent Cu and the metal, by about 0.1 eV for each Cu atom in our test against measurement. So it makes Cu₂O unstable against CuO and Cu, though the real one is stable.", "r²SCAN+U can choose the wrong magnetic order, or give one to a crystal that really has none."], "structure": {"cell": {"a": 9.518, "b": 9.535, "c": 9.596}, "sites": [["Cu", "4a", 0.0294, 0, 0.25], ["Cu", "4b", 0.25, 0.4711, 0], ["Cu", "4c", 0, 0.25, 0.0274], ["Cu", "4c", 0, 0.25, 0.5298], ["Ni", "4a", 0.539, 0, 0.25], ["Ni", "4b", 0.25, 0.959, 0], ["Te", "8d", 0.2477, 0.2492, 0.2508], ["O", "8d", 0.103, 0.368, 0.1688], ["O", "8d", 0.1077, 0.1287, 0.6659], ["O", "8d", 0.1255, 0.3318, 0.8901], ["O", "8d", 0.1275, 0.1761, 0.3945], ["O", "8d", 0.1746, 0.1031, 0.1333], ["O", "8d", 0.1785, 0.3959, 0.6316]], "relaxed_in": "r²SCAN+U (U = 2.4 eV on Ni)", "starting_structure": "a calculated one from the Materials Project"}, "values": {"band_gap_eV": 3.04, "gap_type": "indirect, but nearly direct", "valence_top_at": "near k = (0, 0.67, 0)", "conduction_bottom_at": "Γ", "least_direct_gap_eV": 3.06, "least_direct_gap_at": "Γ", "band_gap_with_spin_orbit_eV": 3.03, "sizes_of_the_largest_moments_within_atomic_spheres_μB": {"Ni": 1.7, "Cu": 0.76}}, "ground_state": {"method": "r²SCAN+U", "program": "dft", "energy_above_hull_meV_per_atom": 21, "band_gap_eV": 0.97, "band_gap_with_spin_orbit_eV": 0.96, "magnetic_order": "ferrimagnetic"}, "notes_on_the_results": {"notes": ["Both edges belong to the majority spin.", "The gap with spin–orbit coupling is HSE06's, less the 0.01 eV that the coupling takes from the gap in r²SCAN+U on this structure."]}, "run_times": {"this_property": ["HSE06 single point with band energies (40 atoms, 3×3×3 k-mesh, bands at 6 k-points, spin-polarised): 3.8 min on 32 vCPUs (Intel Xeon)."]}}